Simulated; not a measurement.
{"formula": "SrMn5Cl12", "space_group": "C2/m", "property": "Bader charges", "method": {"name": "r²SCAN+U+rVV10 (U = 1.7 eV on Mn), with Bader's analysis of the density", "program": "our DFT code", "known_error": "In our tests on over 100 crystals, our DFT code's and VASP's mean charges of an element differed by 0.01 e in the median, and by about 0.3 e at most, in perchlorates, where our DFT code's match a calculation with all the electrons."}, "notes": ["A Bader charge is not an oxidation state: in a salt it's usually smaller, and in an alloy it also counts how the atoms share the space.", "Our own script averages the atoms' charges, and gives any maximum of the density on a bond between two like atoms of a non-metal or metalloid to those atoms.", "The remaining notes are on the crystal's structure and ground state.", "In our tests on five chlorides and bromides, the gap in r²SCAN with a U was up to 1.5 eV too narrow.", "r²SCAN+U+rVV10 can choose the wrong magnetic order, or give one to a crystal that really has none."], "caution": "The crystal's structure or ground state is in some doubt; see the notes after the results.", "structure": {"cell": {"a": 6.573, "b": 11.384, "c": 11.789, "beta": 100.71}, "sites": [["Sr", "2a", 0, 0, 0], ["Mn", "2d", 0, 0.5, 0.5], ["Mn", "4g", 0, 0.3333, 0], ["Mn", "4h", 0, 0.1666, 0.5], ["Cl", "4i", 0.1263, 0, 0.3821], ["Cl", "4i", 0.3285, 0, 0.8739], ["Cl", "8j", 0.1289, 0.3339, 0.3849], ["Cl", "8j", 0.2274, 0.1853, 0.1262]], "relaxed_in": "r²SCAN+U+rVV10 (U = 1.7 eV on Mn)", "starting_structure": "a calculated one from the Alexandria database"}, "values": {"mean_charges_e": {"Sr": 1.61, "Mn": 1.45, "Cl": -0.74}, "mean_basin_volumes_Å3": {"Sr": 17.9, "Mn": 11.5, "Cl": 29.7}}, "ground_state": {"method": "r²SCAN+U+rVV10", "program": "our DFT code", "energy_above_hull_meV_per_atom": 36, "magnetic_order": "ferrimagnetic", "kind_of_order_is_decided_in_this_method": false}, "notes_on_the_results": {"notes": ["The remaining notes are on the crystal's structure and ground state.", "The magnetic order is undecided, since the lowest states are too close to rank with confidence."]}, "run_times": {"this_property": ["Our DFT code, r²SCAN+U+rVV10 single point with Bader charges (18 atoms, 96 k-points, spin-polarised): 55 s on 16 vCPUs (AMD EPYC)."]}}